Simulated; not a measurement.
{"formula": "Ba2TiOF6", "space_group": "Cc", "property": "point defect", "of": {"defect": "Ti vacancy"}, "method": {"name": "r²SCAN supercell at one k-point, searched from several starting structures in PBEsol, corrected for its size, and set against HSE06's band edges", "program": "VASP 6.6.1, with our DFT code for the band edges and the permittivity, and pydefect 0.10.1 for the correction", "known_error": "This sort of defect wasn't checked systematically, but donors' levels deeper than 0.1 eV were 0.4 eV from measured ones on average, and anion vacancies' 0.6 eV; formation energies were 0.5 eV off for Schottky and Frenkel pairs, nearly all in halides, and a like calculation of neutral oxygen vacancies was 0.8 eV off."}, "notes": ["Charges from +2 to −4 were calculated, in a supercell of 80 atoms whose images lie 11.4 Å apart. There, at one mean-value k-point, away from Γ, VASP relaxed 66 defect structures with PBEsol, and then, with r²SCAN, the best at each charge that the defect held. A relaxation stops, often at its first step in the second functional, once it is predicted to gain under 4 meV more in the first or 8 meV in the second, and that gain is counted. One that runs out of steps may have up to 50 meV left. The size correction (after Kumagai and Oba) uses a static permittivity of 10.6 to 13.0 by axis.", "Only the nearest neighbours are listed, so longer bonds may be left out.", "The remaining notes are on the crystal's structure and ground state.", "In a wide-gap oxide of Ti, V, Nb, Ta, Mo or W, the gap in r²SCAN is typically 0 to 15% below the measured edge of absorption, by our tests."], "caution": "Some of these results are doubtful; see the notes after them.", "structure": {"cell": {"a": 11.411, "b": 9.306, "c": 7.224, "beta": 126.73}, "sites": [["Ba", "4a", 0, 0.1203, 0], ["Ba", "4a", 0.2027, 0.3265, 0.655], ["Ti", "4a", 0.3767, 0.0063, 0.569], ["O", "4a", 0.3723, 0.0632, 0.7934], ["F", "4a", 0.0018, 0.1456, 0.3719], ["F", "4a", 0.0584, 0.4053, 0.1771], ["F", "4a", 0.1872, 0.0863, 0.8903], ["F", "4a", 0.2814, 0.1823, 0.3906], ["F", "4a", 0.3165, 0.4585, 0.0477], ["F", "4a", 0.4769, 0.1687, 0.209]], "relaxed_in": "r²SCAN", "starting_structure": "a measured one from the Crystallography Open Database"}, "values": {"stable_charges": null, "transition_levels": null, "formation_energy_with_fermi_level_at_valence_band_top_eV": null, "formation_energy_with_fermi_level_in_mid_gap_eV": null}, "ground_state": {"method": "r²SCAN", "program": "our DFT code", "energy_above_hull_meV_per_atom": 7, "magnetic_order": "none"}, "notes_on_the_results": {"notes": ["The band edges are HSE06's, by our DFT code, 5.9 eV apart. Aligned by the mean electrostatic potential, HSE06's valence-band top lies 0.86 eV below r²SCAN's, and its conduction-band bottom 0.58 eV above r²SCAN's, whose gap is 4.42 eV with the supercell's settings. Unless it is said below, a deep level stays put while those edges move, so its depth changes by that edge's shift.", "The defect's levels aren't settled, since at a charge of +2, −2, −3 and −4 a run didn't finish or didn't settle.", "The study goes on without counting those runs of the defect, so none of the numbers below is settled. As the Fermi level rises through the gap, the defect's charge goes from +2 to +1, then −1, then −3, then −4. (+2/+1) lies 0.94 eV above the valence-band top and 4.92 eV below the conduction-band bottom. (+1/−1) lies 2.58 eV above the valence-band top and 3.29 eV below the conduction-band bottom. It takes more than one electron at once (negative U), and there the charge 0 lies 0.49 eV higher. (−1/−3) lies 3.19 eV above the valence-band top and 2.68 eV below the conduction-band bottom. It takes more than one electron at once, but there the charge −2 lies 0.08 eV higher, so near that a negative U isn't shown. (−3/−4) lies 3.25 eV above the valence-band top and 2.61 eV below the conduction-band bottom.", "At a charge of −4, its 2 nearest O (at first 1.73 to 2.07 Å away) move about 0.2 Å outwards, and its 4 nearest F (at first 1.90 to 1.96 Å away) move by 0.3 to 0.7 Å outwards. At a charge of −3, with one unpaired electron and 87% of the atoms' spin on one O, its 2 nearest O (at first 1.73 to 2.07 Å away) move about 0.1 Å outwards, and its 4 nearest F (at first 1.90 to 1.96 Å away) move by 0.3 to 0.7 Å outwards. At a charge of −1, with one unpaired electron and 66% of the atoms' spin on one O, one O atom nearby moves 3.0 Å, into the empty site, and then has 1 O at 1.31 Å. At a charge of +1, with one unpaired electron and 74% of the atoms' spin on two O, one O atom nearby moves 2.3 Å, into the empty site, and then has 1 O at 1.20 Å. At a charge of +2, one O atom nearby moves 2.1 Å, into the empty site, and then has 1 O at 1.18 Å.", "Formation energy, not settled: 6.63 eV with the Fermi level in mid-gap (3.46 eV at the valence-band top and −4.26 eV at the conduction-band bottom), under the conditions of growth that favour the defect most, with a chemical potential, counted from the element at 0 K, of −8.24 eV for Ti, in equilibrium with O₂ gas at 1000 K and 1 bar, solid BaF₂ from the Materials Project, solid BaTiOF₄ from the Materials Project and solid BaTiF₆ from the Materials Project. Under the conditions that favour it least, it costs 7.15 eV more. Where the energy is below zero, the defect would form until it had moved the Fermi level. These energies put the crystal 7 meV per atom above its competing phases of other formulas, which is within the functional's error, so it is taken as level with them, which narrows the chemical potentials' range or fixes them.", "At a charge of 0 the defect can capture a hole from the valence-band top, which frees 3.07 eV. Its luminescence isn't settled, since its levels aren't, so these numbers are only for information. The atoms then move, by 4.7 amu^½ Å in mass-weighted distance, and give 1.12 eV to phonons, so the emission peaks at 1.95 eV. Of that relaxation, 0.39 eV is the correction for the cell's size, mostly for the ions' polarisation beyond it. The motion and its forces are only those within the cell. By the forces that set off that motion, the phonons' mean energy is 45 meV, and so the Huang–Rhys factor is 25. That makes the band 0.53 eV wide at half its height in the cold, and 0.63 eV at 300 K. The two states' parabolas cross 0.84 eV up, which is the classical barrier to capture without light. Any error in HSE06's gap passes into these energies. This capture is at the level (+1/0), 3.07 eV above the valence-band top and 2.79 eV below the conduction-band bottom. That isn't among the levels above, since the state at a charge of 0 misses being stable by 0.49 eV where it comes nearest. In that state, one O atom nearby moves 2.4 Å, into the empty site, and then has 1 O at 1.25 Å.", "At a charge of +2, 0, −2, −3 and −4 at least one starting structure didn't settle, or rearranged the whole cell, and is left out. At a charge of −2 or above, the vacancy's holes can bond the anions around it in many ways. So further starting structures brought those anions together, or moved one towards the empty site. The most promising new structures, if any, were also relaxed in r²SCAN, and count where it finds them clearly lower. A still lower one isn't ruled out."]}, "run_times": {"this_property": ["Our DFT code, r²SCAN single point (20 atoms, 32 k-points): 17 s on 4 vCPUs (AMD EPYC).", "Our DFT code, HSE06 single point with band energies (20 atoms, 18 k-points, bands at 2 k-points): 73 s on 16 vCPUs (AMD EPYC).", "Our DFT code, r²SCAN single point with band energies (20 atoms, 60 k-points, bands at 4 k-points): 47 s on 4 vCPUs (AMD EPYC).", "Our DFT code, r²SCAN DFPT Γ-point phonons, permittivity and Born charges with their ground state (20 atoms, 32 k-points, further k-points of its own for the field's response): 53 s on 16 vCPUs (AMD EPYC).", "pydefect, finite-size charge corrections, 44 runs: 2 to 3 s each on 4 vCPUs, summing to 1.7 min.", "Its runs, timed or not, include those on the perfect crystal, and any on an element, but not those behind its hull of competing phases."]}}